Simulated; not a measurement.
{"formula": "Cs2Cu3F8", "space_group": "C2/m", "property": "refractive index and optical absorption", "method": {"name": "r²SCAN by independent particles, moved to HSE06's gap, without excitons, local fields, phonons or spin–orbit coupling", "program": "dft", "known_error": "We have no test on magnets, and in our tests on 54 other crystals with direct gaps over 1.2 eV, it missed the refractive index measured below the gap by 3% on average."}, "notes": ["The onsets share the error of HSE06's gap. In our tests on 44 magnetic insulators of 3d metals, HSE06 missed the measured gap, mostly an edge of absorption, by 0.7 eV on average, and was usually too wide.", "The remaining notes are on the crystal's structure and ground state.", "r²SCAN can choose the wrong magnetic order, or give one to a crystal that really has none."], "caution": "Some of these results are doubtful; see the notes after them.", "values": {"refractive_index_at_long_wavelengths": 1.48, "electronic_permittivity": 2.19, "refractive_index_at_589_nm": 1.49, "refractive_index_at_589_nm_by_polarisation": {"at 41° from a": 1.46, "at 26° from c": 1.5, "along b": 1.52}, "birefringence_at_long_wavelengths": 0.052, "birefringence_at_589_nm": 0.057, "abbe_number": 62, "onset_of_direct_absorption_at_1_per_μm_eV": 5.29, "onset_above_band_gap_eV": 0.8, "onset_of_direct_absorption_at_10_per_μm_eV": 5.32, "direct_absorption_at_589_nm_per_μm": 0, "efficiency_of_an_ideal_solar_cell_0.5_μm_thick_by_direct_absorption_percent": 0.0}, "structure": {"cell": {"a": 11.887, "b": 5.859, "c": 6.84, "beta": 105.12}, "sites": [["Cs", "4i", 0.3051, 0, 0.8331], ["Cu", "2a", 0, 0, 0], ["Cu", "4h", 0, 0.2486, 0.5], ["F", "4i", 0.105, 0, 0.486], ["F", "4i", 0.3919, 0, 0.4803], ["F", "8j", 0.0502, 0.2243, 0.846]], "relaxed_in": "r²SCAN", "starting_structure": "a calculated one from the Alexandria database"}, "ground_state": {"method": "r²SCAN", "program": "dft", "energy_above_hull_meV_per_atom": 60, "magnetic_order": "antiferromagnetic"}, "notes_on_the_results": {"notes": ["Every transition is moved up by 3.22 eV, which makes the least direct gap 4.50 eV, as in HSE06. That is also its band gap, to within 0.02 eV.", "The transition across r²SCAN's least direct gap is forbidden or nearly so: its Kane energy 2|p|²/m is under 0.01 eV. No transition at that point up to 3.0 eV higher has a mean Kane energy of 1 eV.", "Direct absorption that is under 1 per μm, but can still matter in a thick piece, begins at the least direct gap of 4.50 eV.", "Some polarisation reaches 1 per μm at 4.73 eV, and each has done so by 5.97 eV. But they don't all reach it at once until 8.01 eV.", "Up to 11 eV, the mean ε₂, smoothed by 0.1 eV, has 5 peaks, of which the lowest in energy and the most prominent are 1.1 at 5.4 eV, 1.3 at 8.1 eV, 1.3 at 8.9 eV and 1.3 at 9.4 eV.", "The shift exceeds the gap that it corrects, so the strength of the absorption near the edge is uncertain. Where that absorption is strong, the index is uncertain too, even at long wavelengths. In a magnet one shift for all transitions is crude, and those within an ion's own shell, which colour many such crystals, are missing.", "The remaining notes are on the crystal's structure and ground state.", "Without a U, the gap in r²SCAN of a compound with moments on an open d shell can be several times too narrow."]}, "run_times": {"this_property": ["HSE06 single point with band energies (26 atoms, 18 k-points, bands at 6 k-points, spin-polarised): 77 s on 16 vCPUs (Intel Xeon).", "r²SCAN single point with independent-particle optics (26 atoms, 120 k-points, 30-point k-mesh for the optics, 223 bands, k·p interpolation between the k-points, spin-polarised): 47 s on 16 vCPUs (AMD EPYC).", "r²SCAN single point with independent-particle optics (26 atoms, 120 k-points, 1 k-point for the optics, 36 empty bands, spin-polarised): 3.0 min on 16 vCPUs (Intel Xeon).", "Together these used 81 vCPU-minutes."]}}